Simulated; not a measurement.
{"formula": "Fe2RhPt5", "space_group": "Pbam", "property": "Bader charges", "method": {"name": "r²SCAN, with Bader's analysis of the density", "program": "our DFT code", "known_error": "In our tests on over 100 crystals, our DFT code's and VASP's mean charges of an element differed by 0.01 e in the median, and by about 0.3 e at most, in perchlorates, where our DFT code's match a calculation with all the electrons."}, "notes": ["A Bader charge is not an oxidation state: in a salt it's usually smaller, and in an alloy it also counts how the atoms share the space.", "Our own script averages the atoms' charges, and gives any maximum of the density on a bond between two like atoms of a non-metal or metalloid to those atoms.", "Electrons between the atoms, as in an electride, count as an atom's unless the density has a maximum there.", "The values leave out spin–orbit coupling.", "The remaining notes are on the crystal's structure and ground state.", "r²SCAN puts the magnetic metals Cr, Fe and Co too low in energy beside many of their compounds, so one that has been made can seem unstable, most of all where that element is among its competing phases.", "The magnetic orders were compared without spin–orbit coupling, which is strong on Rh, and can change which is lowest.", "r²SCAN can give a metal moments that are too large, or that the real one lacks, and can choose the wrong order."], "values": {"mean_charges_e": {"Fe": 1.01, "Rh": -0.03, "Pt": -0.4}, "mean_basin_volumes_Å3": {"Fe": 9.6, "Rh": 14.3, "Pt": 16.5}}, "structure": {"cell": {"a": 5.483, "b": 10.976, "c": 3.857}, "sites": [["Fe", "4g", 0.2439, 0.1229, 0], ["Rh", "2b", 0, 0, 0.5], ["Pt", "2d", 0, 0.5, 0.5], ["Pt", "4g", 0.2499, 0.8766, 0], ["Pt", "4h", 0.0028, 0.7511, 0.5]], "relaxed_in": "r²SCAN", "starting_structure": "a calculated one from the Alexandria database"}, "ground_state": {"method": "r²SCAN", "program": "our DFT code", "energy_above_hull_meV_per_atom": 1, "magnetic_order": "ferromagnetic"}, "run_times": {"this_property": ["Our DFT code, r²SCAN single point with Bader charges (16 atoms, 420 k-points, spin-polarised): 2.2 min on 16 vCPUs (Intel Xeon)."]}}